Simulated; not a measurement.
{"formula": "Ba2Gd(BO3)2Cl", "space_group": "P2_1/m", "property": "surface energy and band edges", "of": {"face": "(0 0 1)", "termination": "Ba, with Cl at 0.13 Å beneath it as cut"}, "method": {"name": "r²SCAN on a slab, with HSE06 for the band edges that are marked so", "program": "dft", "known_error": "Magnets with a gap are untested, and on ten faces of other crystals ionisation energies were on average 0.8 eV too low in r²SCAN and 0.4 eV off in HSE06, and up to 1.7 and 1.1 too low."}, "notes": ["The slab was started in the crystal's magnetic order, and no other was tried at the face.", "The moments are sizes, for each element's outermost atoms, however deep those lie. Each is within a sphere whose radius is about 0.4 of its atom's shortest bond, so a change in that bond at the face changes the value by that alone.", "The cut breaks 11.6 Ba–Cl (3.38 Å) and 5.8 Ba–O (2.72 Å) bonds per nm², for the two new faces together.", "The slab's atoms weren't shaken in DFT, so any distortion that orders the orbitals at the face may have been missed. In our tests with a U on six faces whose ions have a choice of orbitals, shaking lowered two surface energies, by 12 and 23%.", "The slab is bare and stoichiometric. A learned potential (PET-OMat, with Tb for Gd) chose its cut and starting positions, from which r²SCAN relaxed it, with its middle held. A reconstruction may have been missed.", "The remaining notes are on the crystal's structure and ground state.", "The gap in r²SCAN is typically 20 to 30% too narrow, by our tests.", "r²SCAN can choose the wrong magnetic order, or give one to a crystal that really has none."], "structure": {"cell": {"a": 6.478, "b": 5.336, "c": 11.384, "beta": 95.91}, "sites": [["Ba", "2e", 0.0939, 0.25, 0.2084], ["Ba", "2e", 0.3413, 0.25, 0.5735], ["Gd", "2e", 0.3461, 0.25, 0.9114], ["B", "2e", 0.6249, 0.25, 0.2778], ["B", "2e", 0.7894, 0.25, 0.9246], ["O", "2e", 0.4748, 0.25, 0.3545], ["O", "2e", 0.9902, 0.25, 0.9023], ["O", "4f", 0.2893, 0.5292, 0.7584], ["O", "4f", 0.3227, 0.5306, 0.0673], ["Cl", "2e", 0.8497, 0.25, 0.5848]], "relaxed_in": "r²SCAN", "starting_structure": "a calculated one from the Materials Project", "slab": {"atoms": 48, "thickness_A": 22.6, "surface_cell": {"a": 5.34, "b": 6.48, "gamma": 90.0}}}, "values": {"surface_energy_J_per_m2": 0.38, "ionisation_energy_eV": 4.79, "electron_affinity_eV": 0.1, "ionisation_energy_hse06_eV": 5.58, "electron_affinity_hse06_eV": -0.17, "tensile_surface_stress_averaged_over_directions_N_per_m": 0.7, "outer_atoms_move_out_from_slab_middle_A": {"Ba": -0.2}, "moment_within_spheres_of_topmost_atoms_μB": {"Gd": 6.86}, "their_moment_within_spheres_in_the_crystal_μB": {"Gd": 6.86}}, "ground_state": {"method": "r²SCAN", "program": "dft", "energy_above_hull_meV_per_atom": 0, "magnetic_order": "antiferromagnetic"}, "notes_on_the_results": {"notes": ["The slab's lowest empty level lies 0.5 eV below the crystal's conduction band. It isn't counted as a state of the face, since it is bound by under 0.7 eV, if at all, and so probably spreads into the vacuum."]}, "run_times": {"this_property": ["The learned potential PET-OMat, first guess at the structure, which DFT may not use (24 atoms): 9 s on 4 vCPUs (AMD EPYC).", "The learned potential PET-OMat, screening and relaxations of candidate slabs, 3 runs (at most 96 atoms): from 2.8 min (1 face) to 15 min (14 faces) on 16 vCPUs, summing to 22 min.", "r²SCAN relaxation in a fixed cell, 8 runs (spin-polarised, cell with vacuum): from 37 s (24 atoms, 9 k-points, 5 steps) to 5.8 min (72 atoms, 6 k-points, 10 steps) on 16 vCPUs, summing to 18 min.", "r²SCAN single point, 13 runs (spin-polarised): from 18 s (24 atoms, 16 k-points, cell with vacuum) to 2.6 min (72 atoms, 8 k-points, cell with vacuum) on 16 vCPUs, summing to 12 min.", "r²SCAN single point (24 atoms, 6 k-points, spin-polarised, cell with vacuum): 75 s on 4 vCPUs (Intel Xeon).", "r²SCAN single point with band energies, 4 runs (spin-polarised, cell with vacuum): from 2.5 min (48 atoms, 16 k-points, bands at 22 k-points) to 5.3 min (72 atoms, 8 k-points, bands at 18 k-points) on 16 vCPUs (Intel Xeon), summing to 16 min.", "r²SCAN single point with band energies, 2 runs (24 atoms, bands at 1 k-point, spin-polarised): 34 s (18 k-points) and 37 s (24 k-points) on 4 vCPUs (Intel Xeon).", "HSE06 single point with band energies (24 atoms, 18 k-points, bands at 3 k-points, spin-polarised): 87 s on 16 vCPUs (Intel Xeon).", "HSE06 single point, 3 runs (spin-polarised, cell with vacuum): from 81 s (24 atoms, 6 k-points) to 3.4 min (48 atoms, 3 k-points) on 16 vCPUs, summing to 6.8 min.", "Together these used 21 vCPU-hours.", "These runs were for 4 cuts of its faces together."]}}